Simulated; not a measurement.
{"series": "Na on Sn's site in different crystals", "what_changes": "the host, in order of its band gap", "about": "These values are gathered from the members' own records, and the series may have further members that aren't given here. A pair of members is compared in the methods that have both. The methods disagree on it if two put it in opposite orders, each by more than any stated margin, and it's otherwise too close to tell if one is within that margin. Signs are counted likewise. A percentage is null where the mean size is within the margin. Agreement between methods doesn't show that they're right.", "quantities": [{"quantity": "the acceptor level, at which it turns negative, in eV above the valence-band top", "methods_and_checks": ["Each member is one guest atom in a supercell at one k-point, corrected for the cell's size, and usually by a larger cell in r²SCAN, which in narrow gaps has four. With VASP its structures were searched for in PBEsol and relaxed in r²SCAN, with rVV10 where that is named. The hybrids HSE06 and DD-RSH-CAM, in our DFT code, start mainly from those and from each other's, and r²SCAN's levels are set against HSE06's band edges, so the three aren't independent. Spin–orbit coupling is left out. Where an element has several sites, members may be on different ones. A value that isn't settled is left out, and the members' own records have further doubts. On 104 measured levels r²SCAN was 14% of the gap off on average, which passed our mark. It missed on 3d metals on a site and in Ge. On 105 measured levels HSE06 was 13% of the gap off on average, which passed our mark. It missed on 3d metals on a site, on interstitials and in Ge. On 98 measured levels DD-RSH-CAM was 16% of the gap off on average, which passed our mark. It missed on 3d metals on a site, on interstitials, in Ge, on single acceptors, on interstitial hydrogen and on 3d metals. The tests of the method as it's run here weren't blind: the calculation, and our rules for which values count, were refined after results on those cases had been seen, though nothing was fitted to them. In earlier blind tests against measurement, all three passed our mark on hydrogen and missed it on single donors, and r²SCAN passed it on 3d metals and missed it on single acceptors. A level in the gap is never negative, so the tally of signs says nothing here."], "members": [{"member": "SnO (P4/nmm)", "note": "A hydrogen-like model gives it in each method.", "r²SCAN+rVV10": 0.11, "HSE06": 0.11, "DD-RSH-CAM": 0.11}, {"member": "SnO2 (P4_2/mnm)", "note": "In DD-RSH-CAM a state came from a start with a further trapped hole, which r²SCAN wasn't given.", "r²SCAN": 1.01, "HSE06": 1.37, "DD-RSH-CAM": 2.27}, {"member": "Zn2SnO4 (P4_122)", "note": "It was also given starting structures that our other runs suggested, which other members may have lacked.", "r²SCAN": 1.63, "HSE06": 1.78, "DD-RSH-CAM": 3.01}], "agreement": {"margin": 0.05, "all methods": {"on_each_member's_sign": {"agree": 3, "disagree": 0}, "on_each_pair's_order": {"agree": 3, "disagree": 0}}, "DD-RSH-CAM against HSE06": {"on_each_member's_sign": {"agree": 3, "disagree": 0}, "on_each_pair's_order": {"agree": 3, "disagree": 0}, "mean_difference": 0.71, "mean_absolute_difference_as_percent_of_the_mean_size": 65.3, "mean_absolute_difference_in_changes_between_members_as_percent_of_their_mean_size": 73.7}, "r²SCAN against HSE06": {"on_each_member's_sign": {"agree": 2, "disagree": 0}, "on_each_pair's_order": {"agree": 1, "disagree": 0}, "mean_difference": -0.255, "mean_absolute_difference_as_percent_of_the_mean_size": 16.2, "mean_absolute_difference_in_changes_between_members_as_percent_of_their_mean_size": 51.2}}}, {"quantity": "formation energy from the elements at 0 K, with the Fermi level in mid-gap, in eV", "methods_and_checks": ["The guest comes from its element at 0 K, and any atom that it replaces returns to its own, so no compound limits their chemical potentials. The Fermi level is in the middle of HSE06's gap, and each method has its own lowest charge there. The elements have r²SCAN's structures and magnetic orders in each method, but for weak moments and moves worth under 0.05 eV, and any change that r²SCAN found in a larger supercell is added in each. Unless it's noted otherwise, the r²SCAN and rev-vdW-DF2 values are VASP's, shifted by our DFT code's difference from it on single points in r²SCAN. The HSE06 value comes from the same code and supercells as its levels, with no dispersion forces. The rev-vdW-DF2 value comes from single points in VASP on r²SCAN's structures and spins, at each charge within 0.5 eV of the lowest in r²SCAN. HSE06's and rev-vdW-DF2's formation energies haven't been checked against measurements."], "members": [{"member": "SnO (P4/nmm)", "r²SCAN+rVV10": -1.08, "HSE06": -1.2, "rev-vdW-DF2": -0.8}, {"member": "SnO2 (P4_2/mnm)", "note": "In DD-RSH-CAM a state came from a start with a further trapped hole, which r²SCAN wasn't given.", "r²SCAN": 7.65, "rev-vdW-DF2": 7.11}, {"member": "Zn2SnO4 (P4_122)", "note": "The charge in mid-gap is −1 in r²SCAN, 0 in HSE06, −1 in rev-vdW-DF2. It was also given starting structures that our other runs suggested, which other members may have lacked.", "r²SCAN": 5.89, "HSE06": 5.67, "rev-vdW-DF2": 5.59}], "agreement": {"margin": 0.1, "all methods": {"on_each_member's_sign": {"agree": 3, "disagree": 0}, "on_each_pair's_order": {"agree": 2, "disagree": 0}}, "HSE06 against rev-vdW-DF2": {"on_each_member's_sign": {"agree": 2, "disagree": 0}, "on_each_pair's_order": {"agree": 1, "disagree": 0}, "mean_difference": -0.16, "mean_absolute_difference_as_percent_of_the_mean_size": 7.5, "mean_absolute_difference_in_changes_between_members_as_percent_of_their_mean_size": 7.5}, "r²SCAN against rev-vdW-DF2": {"on_each_member's_sign": {"agree": 2, "disagree": 0}, "on_each_pair's_order": {"agree": 1, "disagree": 0}, "mean_difference": 0.42, "mean_absolute_difference_as_percent_of_the_mean_size": 6.6, "mean_absolute_difference_in_changes_between_members_as_percent_of_their_mean_size": 15.8}}}]}